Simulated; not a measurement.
{"formula": "BaH2I", "space_group": "Amm2", "property": "effective masses", "method": {"name": "r²SCAN+rVV10 without spin–orbit coupling or phonons, as the bare bands' conductivity masses, averaged over each edge's carriers at 300 K", "program": "The DFT code and BoltzTraP2 26.3.1", "known_error": "In our tests against HSE06 with spin–orbit coupling, r²SCAN's mean masses were 8% off for the electrons of 12 semiconductors and 13% off for the holes of nine, which were mostly too light."}, "notes": ["The layers lie in the ab plane.", "A carrier's mass is the harmonic mean over directions.", "The distance to the next band is the least at one k-point, among the states within 0.1 eV of the edge.", "Spin–orbit coupling on its heavy atoms can change the masses markedly.", "Values are capped at 50 mₑ. A heavier mass is only rough, and the interpolation's noise can make it far too light.", "Coordinates of k are in the reciprocal axes of the conventional cell.", "The remaining notes are on the crystal's structure and ground state.", "The gap in r²SCAN+rVV10 is typically 20 to 30% too narrow, by our tests."], "structure": {"cell": {"a": 4.594, "b": 4.614, "c": 19.293}, "sites": [["Ba", "2a", 0, 0, 0], ["Ba", "2b", 0.5, 0, 0.359], ["H", "2a", 0, 0, 0.4291], ["H", "2b", 0.5, 0, 0.929], ["H", "4d", 0, 0.0812, 0.1508], ["I", "2a", 0, 0, 0.7843], ["I", "2b", 0.5, 0, 0.5743]], "relaxed_in": "r²SCAN+rVV10", "starting_structure": "a calculated one from the Alexandria database"}, "values": {"electron_mass_mₑ": 0.66, "electron_masses_by_direction_mₑ": {"along a": 0.43, "along b": 0.44, "along c": "over 50"}, "electron_mass_within_layers_mₑ": 0.44, "electron_density_of_states_mass_mₑ": 1.5, "effective_density_of_conduction_states_at_300_K_per_cm3": 4.5e+19, "conduction_bottom_at": "Γ", "distance_to_the_next_conduction_band_eV": 0.77, "hole_mass_mₑ": 1.4, "hole_masses_by_direction_mₑ": {"along c": 0.73, "along a": 2.3, "along b": 2.8}, "hole_mass_within_layers_mₑ": 2.5, "hole_density_of_states_mass_mₑ": 2.3, "effective_density_of_valence_states_at_300_K_per_cm3": 9e+19, "valence_top_at": "near k = (0, 0.14, 1)", "distance_to_the_next_valence_band_eV": 0.87}, "ground_state": {"method": "r²SCAN+rVV10", "program": "dft", "energy_above_hull_meV_per_atom": 33, "magnetic_order": "none"}, "notes_on_the_results": {"notes": ["Electrons, whose edge lies at Γ: 0.43 mₑ along a, 0.44 along b and 560 along c, with a harmonic mean of 0.66. Within the layers the mass runs from 0.43 mₑ along a to 0.44 along b, with a harmonic mean of 0.44. Their density-of-states mass, with all bands and valleys, is 1.48 mₑ. At the edge's own wavevector, the next band lies 1.14 eV higher. Among the states within 0.1 eV of the edge, that vertical distance falls to about 0.77 eV.", "The remaining notes are on the crystal's structure and ground state.", "The crystal's relaxation began in space group Cm with 8 atoms in the primitive cell, and ended within 0.03 Å of the higher symmetry of space group Amm2."]}, "run_times": {"this_property": ["r²SCAN+rVV10 single point with band energies, 5 runs (8 atoms, 48 k-points): from 6 s (bands at 80 k-points) to 24 s (bands at 320 k-points) on 16 vCPUs (Intel Xeon), summing to 63 s.", "r²SCAN+rVV10 single point with band energies (8 atoms, 48 k-points, bands at 2 k-points): 9 s on 4 vCPUs (Intel Xeon).", "BoltzTraP2, band interpolation and Boltzmann transport (8 atoms, 2 bands, 576 irreducible k-points): 4 s on 4 vCPUs (AMD EPYC).", "Together these used 18 vCPU-minutes."]}}